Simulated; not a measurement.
{"formula": "SrSiO3", "space_group": "C2/c", "property": "relaxed structure and ground state", "method": {"name": "AM05", "program": "VASP 6.6.1", "in_general": "The crystal is relaxed with density functional theory in VASP, a plane-wave PAW code, using AM05, a GGA functional, with spin. DFT starts from a learned potential's guess (PET-MAD or PET-OMat) where that lies near the starting structure, and from the starting structure too where the guess goes far. A few collinear magnetic orders are tried wherever a moment survives, and the relaxation keeps the starting symmetry unless such an order lowers it. All this is at 0 K, for perfectly ordered crystals, without zero-point energy, spin–orbit coupling, a Hubbard U or long-range dispersion forces. VASP gives the energies, forces and stresses, and our own optimiser moves the atoms and the cell, with the stress corrected for the finite cutoff."}, "structure": {"cell": {"a": 12.374, "b": 7.168, "c": 10.891, "beta": 111.69}, "sites": [["Sr", "4c", 0.25, 0.25, 0], ["Sr", "8f", 0.087, 0.24, 0.4992], ["Si", "4e", 0, 0.8318, 0.25], ["Si", "8f", 0.1241, 0.4576, 0.2464], ["O", "4e", 0, 0.3671, 0.25], ["O", "8f", 0.0476, 0.0654, 0.8904], ["O", "8f", 0.1074, 0.3099, 0.7482], ["O", "8f", 0.1272, 0.4074, 0.1043], ["O", "8f", 0.2227, 0.4059, 0.3861]], "relaxed_in": "AM05", "starting_structure": "a measured one from the Crystallography Open Database", "before_relaxation": {"space_group": "C2/c", "cell": {"a": 12.333, "b": 7.146, "c": 10.885, "beta": 111.57}, "sites": [["Sr", "4c", 0.25, 0.25, 0], ["Sr", "8f", 0.0873, 0.2396, 0.4992], ["Si", "4e", 0, 0.8319, 0.25], ["Si", "8f", 0.1241, 0.4574, 0.246], ["O", "4e", 0, 0.369, 0.25], ["O", "8f", 0.0468, 0.0658, 0.8888], ["O", "8f", 0.1072, 0.3097, 0.7495], ["O", "8f", 0.1272, 0.4067, 0.1045], ["O", "8f", 0.222, 0.4059, 0.3832]]}}, "values": {"volume_Å3_per_atom": 14.96, "density_g_per_cm3": 3.63, "band_gap_eV": 4.8, "least_direct_gap_eV": 4.86, "magnetic_order": "none"}, "measured": ["Measured at 293 K: a = 12.333 Å, b = 7.146 Å, c = 10.885 Å and β = 111.57° (Nishi, Acta Crystallographica C, 1997; COD 2006166). The relaxed volume is 0.6% larger. In the measured cell, the relaxed fractional coordinates put every atom within 0.03 Å of its measured place."], "notes_on_the_results": {"notes": ["Relaxed SrSiO₃: space group C2/c, 30 atoms in the primitive cell, 14.96 Å³ per atom, 3.63 g/cm³", "Neighbours: Sr1 and Sr2 have 8 O at 2.45 to 2.74 Å. Si1 and Si2 have 4 O at 1.60 to 1.68 Å [SiO₄ tetrahedron, angles 105 to 126°]. O1 and O3 have 2 Si at 1.68 Å (135° apart) and 2 Sr at 2.68 to 2.69 Å. O2, O4 and O5 have 1 Si at 1.60 Å and 3 Sr at 2.45 to 2.74 Å. The shortest Si–Si distance is 3.10 Å and Sr–Si 3.33 Å.", "Elemental O couldn't be calculated in AM05, so there is no formation energy.", "Magnetism: no moments survive from a start with parallel spins.", "Band gap (AM05): 4.80 eV, indirect, from a point near k = (0.08, 0, 0.31) to Γ. At their nearest, the two edges' k-points lie 0.21 Å⁻¹ apart. The least direct gap is 4.86 eV, at Γ. Here k is in the reciprocal axes of the conventional cell."]}, "run_times": {"this_calculation": ["VASP, AM05 single point, 2 runs (30 atoms): 1.8 min (48 k-points) and 2.6 min (15 k-points, spin-polarised, light settings) on 32 vCPUs (Intel Xeon).", "The learned potential PET-OMat, finite-difference Hessian to precondition DFT's relaxation (30 atoms): 14 s on 4 vCPUs (AMD EPYC).", "VASP, AM05 relaxation (30 atoms, 15 k-points, 5 steps): 3.2 min on 32 vCPUs (Intel Xeon).", "VASP, AM05 single point with band energies (30 atoms, 24 k-points, bands at 79 k-points): 4.8 min on 32 vCPUs (Intel Xeon).", "Together these used 6.6 vCPU-hours."]}}